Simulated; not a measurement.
{"formula": "La2Pd4AuZn3", "space_group": "P-4m2", "property": "relaxed structure and formation energy", "method": {"name": "r²SCAN", "program": "dft", "known_error": "On alloys and other crystals with few anions or none in our tests, it missed measured formation enthalpies by 0.05 eV per atom and volumes by 1.5% on average. Its competing phases and elements may have used any of our builds. Put on one zero, their energies agreed within 0.13 meV per atom in nine of ten, but about one magnetic run in fifty ended in another state."}, "notes": ["A learned potential took the relaxation's first steps, and DFT finished it. No distortion of lower symmetry was looked for, except any that an order of spins or orbitals brings, so the crystal may be unstable against one.", "The values with spin–orbit coupling rest on a further run, with no atom moved. All the others leave it out.", "The hull is built from a list of measured and predicted phases of these elements, in the same method. Most of those were relaxed by a learned potential and then loosely by DFT, which in a few left the potential's cell as it was.", "In our tests the cohesive energies of 22 transition metals missed by 0.4 eV per atom on average, and a compound carries its elements' errors in proportion.", "The states at the Fermi level are averaged over about 0.1 eV.", "A label such as Pd1 counts that element's sites, in the structure's order.", "The formation energy is relative to double hcp La, fcc Pd (ferromagnetic in r²SCAN, unlike the real metal; the moments lower that metal by about 10 meV per Pd atom), fcc Au and hcp Zn.", "Our list of phases has no other structure of this formula, so none was compared."], "values": {"formation_energy_eV_per_atom": -0.671, "energy_above_hull_meV_per_atom": 80, "cohesive_energy_eV_per_atom": 3.88, "band_gap_eV": 0.0, "states_at_fermi_level_per_eV_per_atom": 0.46, "unenhanced_sommerfeld_coefficient_mJ_per_K2_per_mol_of_atoms": 1.08, "density_g_per_cm3": 9.29, "volume_Å3_per_atom": 19.61, "magnetic_order": "none", "formation_energy_with_spin_orbit_eV_per_atom": -0.671, "band_gap_with_spin_orbit_eV": 0.0, "states_at_fermi_level_with_spin_orbit_per_eV_per_atom": 0.45, "dimensions_of_bonding": 3, "is_polar": false, "nearest_neighbours_Å": {"Pd–Zn": 2.48, "Pd–Au": 2.71, "La–Pd": 3.15}, "neighbours": {"La": "8 Pd (4 at 3.15 and 4 at 3.49 Å), 6 Zn (4 at 3.29 and 2 at 3.48 Å) and 2 Au at 3.48 Å", "Pd1 and Pd2": "4 Zn at 2.51 Å, 4 Pd at 2.97 Å and 4 La at 3.49 Å [distorted cuboctahedron]", "Pd3": "3 Zn (1 at 2.48 and 2 at 2.71 Å), 2 Au at 2.71 Å and 4 La at 3.15 Å", "Au": "4 Pd at 2.71 Å, 4 Zn at 2.97 Å and 4 La at 3.48 Å [distorted cuboctahedron]", "Zn1": "4 Pd at 2.71 Å, 4 Au at 2.97 Å and 4 La at 3.48 Å [distorted cuboctahedron]", "Zn2": "5 Pd (1 at 2.48 and 4 at 2.51 Å) and 4 La at 3.29 Å"}, "lowest_mixture_of_other_formulas": [{"formula": "LaPd3Zn2", "space_group": "P6/mmm", "share_of_atoms": 0.8, "formation_energy_eV_per_atom": -0.733, "structure_is_by_analogy": true}, {"formula": "La2Au3Zn", "space_group": "Fmmm", "share_of_atoms": 0.2, "formation_energy_eV_per_atom": -0.825, "structure_is_from": "OQMD"}], "energy_above_that_mixture_meV_per_atom": 80}, "structure": {"cell": {"a": 4.197, "c": 11.13}, "sites": [["La", "2g", 0, 0.5, 0.2508], ["Pd", "1a", 0, 0, 0], ["Pd", "1b", 0.5, 0.5, 0], ["Pd", "2g", 0, 0.5, 0.6535], ["Au", "1c", 0.5, 0.5, 0.5], ["Zn", "1d", 0, 0, 0.5], ["Zn", "2g", 0, 0.5, 0.8762]], "relaxed_in": "r²SCAN", "before_relaxation": {"source": "a calculated one from the Alexandria database", "space_group": "P-4m2", "cell": {"a": 4.203, "c": 11.35}, "sites": [["La", "2g", 0, 0.5, 0.2503], ["Pd", "1a", 0, 0, 0], ["Pd", "1b", 0.5, 0.5, 0], ["Pd", "2g", 0, 0.5, 0.6547], ["Au", "1c", 0.5, 0.5, 0.5], ["Zn", "1d", 0, 0, 0.5], ["Zn", "2g", 0, 0.5, 0.8746]]}}, "notes_on_the_results": {"notes": ["No lower state came from starting with parallel or opposed spins."]}, "run_times": {"relaxation_and_ground_state": ["The learned potential PET-MAD, first guess at the structure, which DFT may not use (10 atoms): 13 s on 4 vCPUs (AMD EPYC).", "r²SCAN single point, 8 runs (10 atoms): from 21 s (216 k-points, light settings) to 56 s (196 k-points, spin-polarised, light settings) on 4 vCPUs (Intel Xeon), summing to 4.4 min.", "r²SCAN single point, 4 runs (20 atoms, spin-polarised, light settings): from 19 s (108 k-points) to 42 s (98 k-points) on 16 vCPUs, summing to 2.1 min.", "r²SCAN relaxation (10 atoms, 196 k-points, 5 steps): 37 s on 4 vCPUs (Intel Xeon).", "r²SCAN single point with band energies (10 atoms, 256 k-points, bands at 121 k-points): 39 s on 16 vCPUs (Intel Xeon).", "r²SCAN single point with density of states (10 atoms, 147 k-points, 1,176-point k-mesh for the density of states): 22 s on 16 vCPUs (Intel Xeon).", "r²SCAN+SOC single point with density of states (10 atoms, 147 k-points, 1,176-point k-mesh for the density of states): 82 s on 16 vCPUs (Intel Xeon).", "Together these used 93 vCPU-minutes."]}}